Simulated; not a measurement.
{"formula": "Rb2Pu3S6", "space_group": "C2/m", "property": "band gap", "method": {"name": "HSE06, without phonons or spin–orbit coupling", "program": "The DFT code, with its own PAW data", "known_error": "We have no test on such magnets, and in our tests on four magnetic dioxides of actinides HSE06 missed the measured gap by 0.3 eV on average."}, "notes": ["HSE06 with spin–orbit coupling isn't set up here for magnets.", "Spin–orbit coupling, which is left out, splits a partly filled f shell, and may change this gap markedly.", "The remaining notes are on the crystal's structure and ground state.", "A partly filled 5f shell has several states in r²SCAN, and a calculation can end in one that is up to 0.1 eV per atom above the lowest, with another gap and another ranking of the magnetic orders.", "r²SCAN puts the filled 5f levels of plutonium too high and the empty ones too low, so the real gap may be much wider than r²SCAN's.", "r²SCAN+rVV10 can choose the wrong magnetic order, or give one to a crystal that really has none."], "caution": "The crystal's structure or ground state is in some doubt; see the notes after the results.", "structure": {"cell": {"a": 7.09, "b": 12.232, "c": 8.015, "beta": 106.85}, "sites": [["Rb", "4g", 0, 0.1661, 0], ["Pu", "2c", 0, 0, 0.5], ["Pu", "4h", 0, 0.3343, 0.5], ["S", "4i", 0.2719, 0, 0.3129], ["S", "8j", 0.2291, 0.1697, 0.6876]], "relaxed_in": "r²SCAN+rVV10", "starting_structure": "a calculated one from the Alexandria database"}, "values": {"band_gap_eV": 0.87, "gap_type": null, "least_direct_gap_eV": null, "band_gap_with_spin_orbit_eV": null}, "ground_state": {"method": "r²SCAN+rVV10", "program": "dft", "energy_above_hull_meV_per_atom": 9, "band_gap_eV": 0.07, "band_gap_with_spin_orbit_eV": 0.0, "magnetic_order": "ferromagnetic", "kind_of_order_is_decided_in_this_method": false}, "notes_on_the_results": {"notes": ["By itself the majority spin has a gap of 0.87 eV, and the minority spin one of 4.12.", "The band edges were sought over the whole zone, but the least direct gap wasn't.", "HSE06's state is the lowest that the DFT code found in a search among other orbitals, spin states and valences, in the ground state's cell and magnetic order.", "It lies 10 meV per atom below the state that HSE06 reaches without a search, which over the whole zone has no gap, or one under 0.05 eV.", "Atoms of Pu whose moments are alike in size in r²SCAN+rVV10, at about 4.43 μB, have from 4.37 to 4.79 μB in it.", "Its electrons have less symmetry than the structure, which wasn't relaxed in that state.", "A distortion would probably widen the gap.", "The search can miss a lower state, and doesn't try orders of the charges or orbitals that need a larger cell.", "The gap is from a k-mesh of 27 points, and changes by under 1% on one of 64.", "The remaining notes are on the crystal's structure and ground state.", "The ground state's moments on plutonium are the spins alone, without the orbital moments that spin–orbit coupling brings. The real moments on plutonium, and their order, may be quite different, or they may vanish.", "The magnetic order is undecided, since the lowest states are too close to rank with confidence."]}, "run_times": {"this_property": ["HSE06 single point (11 atoms, 3×3×3 k-mesh, spin-polarised): 82 s on 16 vCPUs (Intel Xeon).", "HSE06 search for a lower state of the electrons (11 atoms, 3×3×3 k-mesh, spin-polarised): 12 min on 16 vCPUs (Intel Xeon).", "HSE06 single point with a search for the band edges (11 atoms, 3×3×3 k-mesh, spin-polarised): 41 s on 16 vCPUs (Intel Xeon).", "HSE06 single point with a search for the band edges, on a denser k-mesh (11 atoms, 4×4×4 k-mesh, spin-polarised): 81 s on 16 vCPUs (Intel Xeon).", "HSE06 single point, repeated for the band edges of the state without a search (11 atoms, 3×3×3 k-mesh, spin-polarised): 98 s on 16 vCPUs (Intel Xeon).", "HSE06 single point for the band edges of the state without a search (11 atoms, 3×3×3 k-mesh, spin-polarised): 47 s on 16 vCPUs (Intel Xeon).", "Together these used 4.7 vCPU-hours."]}}